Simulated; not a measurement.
{"formula": "YCoSi", "space_group": "P4/nmm", "property": "orbital make-up of the electronic states", "method": {"name": "r²SCAN, with Löwdin's projections of the states", "program": "our DFT code", "known_error": "In our tests on 61 crystals, our DFT code and VASP agreed within 0.05 eV on a centre and 1 point on a share nine times in ten, but another choice of orbitals often changes a share by 10 to 60% of itself, and typically moves a centre by 0.1 eV, or by 0.3 for an early metal's d and 0.7 for a metal's p."}, "notes": ["Our DFT code projects the states on free atoms' orbitals, made orthogonal by Löwdin's method, and our own script averages over energy, so counts and shares are approximate.", "A shell's centre is the mean energy of the middle 80% of its filled states, over all its element's atoms, and its marks are the means around their 10% and 90% points. Its count includes its share of the bonds, so a formally empty shell has one too.", "Energies are from the Fermi level, and states are counted down to −12 eV, or −17 for Y 4d and Si 3p. A shell may have gaps between its marks, so its centre is a mean and needn't be a level. Weight in a distant band can pull a mark far out, and the centre too.", "Densities of states are of both spins, and are converged to about 5%, except beside narrow peaks and in dips. Those at the Fermi level are averaged over about 0.1 eV, so beside a steep edge they take in its tail.", "The rest of the states lies in shells that aren't named, such as most elements' outer s, or in no orbital, as between the atoms. Most metals' empty p shells aren't projected on, so their neighbours' counts and shares take in part of that weight.", "The d shell of Y is wide enough to take in part of the neighbours' states, so its weight in the filled states and at the Fermi level can be too high.", "The remaining notes are on the crystal's structure and ground state.", "r²SCAN can give a metal moments that are too large, or that the real one lacks, and can choose the wrong order."], "caution": "The crystal's structure or ground state is in some doubt; see the notes after the results.", "values": {"filled_shells": {"Y 4d": {"electrons_per_atom": 2.2, "centre_eV": -2.34, "lower_mark_eV": -6.9, "upper_mark_eV": -0.4}, "Co 3d": {"electrons_per_atom": 7.9, "centre_eV": -2.17, "lower_mark_eV": -3.9, "upper_mark_eV": -0.9}, "Si 3p": {"electrons_per_atom": 3.1, "centre_eV": -3.24, "lower_mark_eV": -5.0, "upper_mark_eV": -1.1}}, "states_at_the_fermi_level_per_eV_per_atom": 0.45, "mean_states_per_eV_per_atom_in_ranges_from_the_fermi_level": {"−1.5 to 0 eV": 0.88, "−0.3 to 0 eV": 0.43, "0 to 0.3 eV": 0.63, "0 to 1.5 eV": 0.63}, "shares_at_the_fermi_level_percent": {"Y 4d": 40, "Co 3d": 33, "Si 3p": 19, "the rest": 8}, "states_at_the_fermi_level_per_eV_per_atom_of_its_element": {"Y 4d": 0.54, "Co 3d": 0.44, "Si 3p": 0.26}}, "structure": {"origin_choice": 2, "cell": {"a": 4.018, "c": 6.519}, "sites": [["Y", "2c", 0.25, 0.25, 0.3148], ["Co", "2a", 0.75, 0.25, 0], ["Si", "2c", 0.25, 0.25, 0.8149]], "relaxed_in": "r²SCAN", "starting_structure": "a calculated one from the Open Quantum Materials Database"}, "ground_state": {"method": "r²SCAN", "program": "our DFT code", "energy_above_hull_meV_per_atom": 0, "magnetic_order": "antiferromagnetic"}, "notes_on_the_results": {"notes": ["Within 1.5 eV of the Fermi level the density of states, per eV and atom and averaged over about 0.1 eV, is highest (1.73) at −1.40 eV. It stays above half of that from −2.08 to −1.12 eV, which reaches beyond those 1.5 eV. Within 1.5 eV of the Fermi level it is lowest (0.42) at −0.10 eV.", "The remaining notes are on the crystal's structure and ground state.", "In its magnetic order, a distortion strains the crystal by up to 1.0%, which is averaged out in the structure that is given."]}, "run_times": {"this_property": ["Our DFT code, r²SCAN single point with density of states (12 atoms, 252 k-points, 1,440-point k-mesh for the density of states, spin-polarised): 67 s on 16 vCPUs (AMD EPYC)."]}}